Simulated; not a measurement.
{"formula": "GdPtSb", "space_group": "F-43m", "property": "surface energy and band edges", "of": {"face": "(1 1 0)", "termination": "GdPtSb, with GdPtSb at 2.34 Å beneath it as cut"}, "method": {"name": "r²SCAN on a slab, with HSE06 for the band edges that are marked so", "program": "dft", "known_error": "Magnets with a gap are untested, and on ten faces of other crystals ionisation energies were on average 0.8 eV too low in r²SCAN and 0.4 eV off in HSE06, and up to 1.7 and 1.1 too low."}, "notes": ["Those differ slightly, which adds to the error of any difference between the runs, and can by itself fail a check.", "The slab was started in the crystal's magnetic order, and no other was tried at the face.", "The band edges given are the crystal's own.", "The surface stress is rough: in our test on one face of a metal, it went from 0.8 to 1.9 N/m with the mesh and the thickness.", "The moments are sizes, for each element's outermost atoms, however deep those lie. Each is within a sphere whose radius is about 0.4 of its atom's shortest bond, so a change in that bond at the face changes the value by that alone.", "The cut breaks 12.9 Gd–Sb (3.31 Å), 6.4 Gd–Pt (2.87 Å) and 6.4 Pt–Sb (2.87 Å) bonds per nm², for the two new faces together.", "The slab's atoms weren't shaken in DFT, so any distortion that orders the orbitals at the face may have been missed. In our tests with a U on six faces whose ions have a choice of orbitals, shaking lowered two surface energies, by 12 and 23%.", "The slab is bare and stoichiometric. A learned potential (PET-OMat, with Tb for Gd) chose its cut and starting positions, from which r²SCAN relaxed it, with its middle held. A reconstruction may have been missed.", "The remaining notes are on the crystal's structure and ground state.", "The ground state's two gaps alone don't show whether spin–orbit coupling has inverted the bands.", "With spin–orbit coupling a gap in r²SCAN is usually too narrow, unless the bands are inverted, so it needn't be nearer the real one than the gap without.", "r²SCAN can choose the wrong magnetic order, or give one to a crystal that really has none."], "caution": "Some of these results are doubtful; see the notes after them.", "values": {"surface_energy_J_per_m2": 1.19, "ionisation_energy_eV": 3.67, "electron_affinity_eV": 3.3, "ionisation_energy_hse06_eV": 3.72, "electron_affinity_hse06_eV": 2.94, "work_function_eV": 3.58, "gap_at_face_eV": 0.0, "tensile_surface_stress_averaged_over_directions_N_per_m": 1.3, "outer_atoms_move_out_from_slab_middle_A": {"Sb": 0.12, "Gd": 0.0, "Pt": -0.24}, "moment_within_spheres_of_topmost_atoms_μB": {"Gd": 7.05}, "their_moment_within_spheres_in_the_crystal_μB": {"Gd": 7.04}}, "structure": {"cell": {"a": 6.629}, "sites": [["Gd", "4a", 0, 0, 0], ["Pt", "4c", 0.25, 0.25, 0.25], ["Sb", "4b", 0.5, 0.5, 0.5]], "relaxed_in": "r²SCAN", "starting_structure": "a calculated one from the Materials Project", "slab": {"atoms": 48, "thickness_A": 18.7, "surface_cell": {"a": 8.12, "b": 8.12, "gamma": 109.5}}}, "ground_state": {"method": "r²SCAN", "program": "dft", "energy_above_hull_meV_per_atom": 0, "magnetic_order": "antiferromagnetic"}, "notes_on_the_results": {"notes": ["The slab has next to no gap. That may be because its faces have states of their own, but also because its d or f electrons have filled other orbitals than in the crystal, so all its values are doubtful.", "HSE06 was run on a mesh that is coarse for a slab with no gap, so its band edges are less sure.", "The values leave out spin–orbit coupling, which takes the crystal's gap from 0.38 to 0.20 eV, and can move both band edges. If it inverts the bands, the real face may have states that cross the gap.", "The remaining notes are on the crystal's structure and ground state.", "Learned potentials relaxed some other structures of this formula and put them higher, and DFT didn't calculate them, so one may still be lower.", "Without spin–orbit coupling, a narrow gap in r²SCAN of a compound of Sb, Te, Hg or Tl can be too wide as well as too narrow."]}, "run_times": {"this_property": ["The learned potential PET-OMat, first guess at the structure, which DFT may not use (6 atoms): 10 s on 4 vCPUs (AMD EPYC).", "The learned potential PET-OMat, screening and relaxations of candidate slabs, 3 runs (at most 96 atoms): from 29 s (1 face) to 93 s (8 faces) on 16 vCPUs (AMD EPYC), summing to 2.6 min.", "r²SCAN relaxation in a fixed cell, 10 runs (spin-polarised, cell with vacuum): from 18 s (12 atoms, 25 k-points, 4 steps) to 5.7 min (72 atoms, 9 k-points, 5 steps) on 16 vCPUs (AMD EPYC), summing to 18 min.", "r²SCAN relaxation in a fixed cell (72 atoms, 16 k-points, spin-polarised, cell with vacuum, 2 steps): 3.4 min on 32 vCPUs (AMD EPYC).", "r²SCAN single point, 19 runs (spin-polarised): from 18 s (12 atoms, 99 k-points) to 7.3 min (72 atoms, 36 k-points, cell with vacuum) on 16 vCPUs (AMD EPYC), summing to 33 min.", "r²SCAN single point, 4 runs (spin-polarised): from 21 s (6 atoms, 180 k-points) to 59 s (18 atoms, 36 k-points, cell with vacuum) on 4 vCPUs (AMD EPYC), summing to 2.5 min.", "r²SCAN single point with band energies, 3 runs (spin-polarised, cell with vacuum): from 2.2 min (36 atoms, 18 k-points, bands at 18 k-points) to 15 min (72 atoms, 36 k-points, bands at 12 k-points) on 16 vCPUs (AMD EPYC), summing to 23 min.", "r²SCAN single point with band energies, 2 runs (6 atoms, bands at 1 k-point, spin-polarised): 8 s (49 k-points) and 11 s (108 k-points) on 4 vCPUs (AMD EPYC).", "HSE06 single point with band energies (6 atoms, 49 k-points, bands at 2 k-points, spin-polarised): 26 s on 16 vCPUs (AMD EPYC).", "PBEsol+U single point, 2 runs (6 atoms, 25 k-points, spin-polarised): 4 to 5 s each on 4 vCPUs (AMD EPYC).", "PBEsol+U search for the lowest filling of the orbitals (6 atoms, 25 k-points, spin-polarised, light settings): 2 s on 4 vCPUs (AMD EPYC).", "HSE06 single point with band energies (6 atoms, 49 k-points, bands at 2 k-points, spin-polarised): 64 s on 16 vCPUs (AMD EPYC).", "HSE06 single point, 3 runs (spin-polarised, cell with vacuum): from 2.1 min (12 atoms, 25 k-points) to 6.7 min (30 atoms, 9 k-points) on 16 vCPUs (AMD EPYC), summing to 13 min.", "HSE06 single point (48 atoms, 9 k-points, spin-polarised, cell with vacuum): 8.9 min on 32 vCPUs (AMD EPYC).", "Together these used 31 vCPU-hours.", "These runs were for 4 cuts of its faces together."]}}